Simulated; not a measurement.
{"formula": "Ba3(BO3)2", "space_group": "R-3c", "property": "surface energy and band edges", "of": {"face": "(0 1 -1 2)", "termination": "O, with Ba at 0.38 Å beneath it as cut"}, "method": {"name": "r²SCAN on a slab, with HSE06 for the band edges that are marked so", "program": "dft", "known_error": "In our tests on ten faces, ionisation energies were on average 0.4 eV off in HSE06 and 0.8 in r²SCAN, and up to 1.1 and 1.7 too low (MgO), and seven faces' affinities 0.3 and 0.4 eV off on average, and up to 0.9 and 1.2; the surface energy is untested."}, "notes": ["The band edges are the crystal's own, and leave out the face's states in the gap.", "The cut breaks 23.7 Ba–O (2.71 to 3.16 Å) bonds per nm², for the two new faces together.", "The slab is bare and stoichiometric. A learned potential (PET-OMat) chose its cut and starting positions, from which r²SCAN relaxed it, with its middle held. A reconstruction may have been missed.", "The remaining notes are on the crystal's structure and ground state.", "The gap in r²SCAN is typically 20 to 30% too narrow, by our tests."], "caution": "The crystal's structure or ground state is in some doubt; see the notes after the results.", "structure": {"cell": {"a": 9.518, "c": 13.515}, "sites": [["Ba", "18e", 0.3487, 0, 0.25], ["B", "12c", 0, 0, 0.114], ["O", "36f", 0.0059, 0.1491, 0.3864]], "relaxed_in": "r²SCAN", "starting_structure": "a calculated one from the Materials Project", "slab": {"atoms": 66, "thickness_A": 15.7, "surface_cell": {"a": 7.11, "b": 9.52, "gamma": 90.0}}}, "values": {"surface_energy_J_per_m2": 0.59, "ionisation_energy_eV": 4.77, "electron_affinity_eV": -0.16, "ionisation_energy_hse06_eV": 5.57, "electron_affinity_hse06_eV": -0.45, "filled_surface_states_above_valence_top_eV": 0.52, "tensile_surface_stress_averaged_over_directions_N_per_m": 0.3, "outer_atoms_move_out_from_slab_middle_A": {"O": -0.26}}, "ground_state": {"method": "r²SCAN", "program": "dft", "energy_above_hull_meV_per_atom": 7, "magnetic_order": "none"}, "notes_on_the_results": {"notes": ["The slab's lowest empty level lies 0.8 eV below the crystal's conduction band. It isn't counted as a state of the face, since it is bound by under 0.7 eV, if at all, and so probably spreads into the vacuum.", "The remaining notes are on the crystal's structure and ground state.", "The crystal lies 7 meV per atom above another structure of this formula, one from our own calculations in space group C2/c."]}, "run_times": {"this_property": ["The learned potential PET-OMat, first guess at the structure, which DFT may not use (22 atoms): 9 s on 4 vCPUs (Intel Xeon).", "The learned potential PET-OMat, screening and relaxations of candidate slabs, 3 runs (at most 128 atoms): from 2.5 min (1 face) to 10 min (12 faces) on 16 vCPUs (AMD EPYC), summing to 15 min.", "r²SCAN relaxation in a fixed cell, 6 runs (cell with vacuum): from 23 s (66 atoms, 4 k-points, 7 steps) to 50 s (110 atoms, 4 k-points, 8 steps) on 16 vCPUs (AMD EPYC), summing to 3.4 min.", "r²SCAN single point, 8 runs (cell with vacuum): from 10 s (44 atoms, 4 k-points) to 35 s (110 atoms, 9 k-points) on 16 vCPUs (AMD EPYC), summing to 2.6 min.", "r²SCAN single point, 4 runs: from 12 s (22 atoms, 54 k-points) to 27 s (44 atoms, 4 k-points, cell with vacuum) on 4 vCPUs (AMD EPYC), summing to 66 s.", "r²SCAN single point with band energies, 3 runs (9 k-points, cell with vacuum): from 50 s (66 atoms, bands at 14 k-points) to 51 s (66 atoms, bands at 20 k-points) on 16 vCPUs, summing to 2.5 min.", "r²SCAN single point with band energies (22 atoms, 3×3×3 k-mesh, bands at 1 k-point): 11 s on 4 vCPUs (AMD EPYC).", "HSE06 single point with band energies (22 atoms, 3×3×3 k-mesh, bands at 3 k-points): 27 s on 16 vCPUs (AMD EPYC).", "HSE06 single point, 3 runs (4 k-points, cell with vacuum): from 37 s to 52 s (both of those: 44 atoms) on 16 vCPUs (AMD EPYC), summing to 2.3 min.", "Together these used 7.2 vCPU-hours.", "These runs were for 3 cuts of its faces together."]}}